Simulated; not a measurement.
{"formula": "KTl2Np3O12", "space_group": "R-3m", "property": "spin–orbit splittings at the band edges", "method": {"name": "r²SCAN with spin–orbit coupling", "program": "dft", "known_error": "In our tests on 11 semiconductors with no atom heavier than tellurium, r²SCAN's split-off energies were typically 5% under the measured ones (in Carrier and Wei, arXiv:cond-mat/0403409), while its gaps are usually too narrow, and its spin splittings have had only one test against measurement (Sakano et al., arXiv:1205.3005)."}, "notes": ["The bands, and so the gap, were made self-consistent with spin–orbit coupling, with no atom moved.", "The crystal has an inversion, which with time reversal keeps every level twofold, so no band's spins are split.", "Coordinates of k are in the reciprocal axes of the conventional cell.", "The remaining notes are on the crystal's structure and ground state.", "The ground state's two gaps alone don't show whether spin–orbit coupling has inverted the bands.", "Where empty 5f levels set the gap, that in r²SCAN can be far narrower than a hybrid functional's, and we haven't tested it against measurement.", "With spin–orbit coupling a gap in r²SCAN is usually too narrow, unless the bands are inverted, so it needn't be nearer the real one than the gap without."], "structure": {"cell": {"a": 7.982, "c": 17.024}, "sites": [["K", "3a", 0, 0, 0], ["Tl", "6c", 0, 0, 0.3899], ["Np", "9d", 0.5, 0, 0.5], ["O", "18h", 0.1263, 0.8737, 0.144], ["O", "18h", 0.1359, 0.8641, 0.7296]], "relaxed_in": "r²SCAN", "starting_structure": "a calculated one from the Alexandria database"}, "values": {"r²SCAN_gap_without_the_coupling_eV": 0.87, "r²SCAN_gap_with_the_coupling_eV": 0.55, "valence_top_at": "Γ", "conduction_bottom_at": "zone-boundary point k = (0, 0, 1.5)", "valence_spin_splitting_meV": 0, "valence_spin_splitting_coefficient_α_eV_Å": 0, "conduction_spin_splitting_meV": 0, "conduction_spin_splitting_coefficient_α_eV_Å": 0}, "ground_state": {"method": "r²SCAN", "program": "dft", "energy_above_hull_meV_per_atom": 71, "magnetic_order": "none"}, "notes_on_the_results": {"notes": ["Without the coupling, neither edge is a threefold level that lies clear of the other bands, so no split-off energy is given."]}, "run_times": {"this_property": ["r²SCAN+SOC single point with band energies (18 atoms, 4×4×4 k-mesh, with a search for the band edges over many further k-points): 2.9 min on 16 vCPUs (Intel Xeon)."]}}